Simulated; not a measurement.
{"formula": "BaBiO2Cl", "space_group": "Cmcm", "property": "effective masses", "method": {"name": "r²SCAN without spin–orbit coupling or phonons, as the bare bands' conductivity masses, averaged over each edge's carriers at 300 K", "program": "The DFT code and BoltzTraP2 26.3.1", "known_error": "Without spin–orbit coupling, masses in compounds of Tl, Pb, Bi, Po or At can be far off, and in our tests on two lead chalcogenides were about four times the measured ones or more."}, "notes": ["A carrier's mass is the harmonic mean over directions.", "The distance to the next band is the least at one k-point, among the states within 0.1 eV of the edge.", "Spin–orbit coupling on its heavy atoms can change the masses markedly.", "Coordinates of k are in the reciprocal axes of the conventional cell.", "The remaining notes are on the crystal's structure and ground state.", "With spin–orbit coupling a gap in r²SCAN is usually too narrow, so it needn't be nearer the real one than the gap without."], "structure": {"cell": {"a": 5.919, "b": 13.066, "c": 5.712}, "sites": [["Ba", "4c", 0, 0.1186, 0.25], ["Bi", "4c", 0, 0.4244, 0.25], ["O", "8e", 0.2743, 0, 0], ["Cl", "4c", 0, 0.7535, 0.25]], "relaxed_in": "r²SCAN", "starting_structure": "a calculated one from the Materials Project"}, "values": {"electron_mass_mₑ": 0.9, "electron_masses_by_direction_mₑ": {"along c": 0.49, "along a": 1.0, "along b": 3.4}, "electron_density_of_states_mass_mₑ": 2.0, "effective_density_of_conduction_states_at_300_K_per_cm3": 7e+19, "conduction_bottom_at": "near k = (0.39, 0.06, 0)", "distance_to_the_next_conduction_band_eV": 0.5, "hole_mass_mₑ": 2.8, "hole_masses_by_direction_mₑ": {"along a": 1.4, "along c": 3.2, "along b": 39}, "hole_density_of_states_mass_mₑ": 5.8, "effective_density_of_valence_states_at_300_K_per_cm3": 3.5e+20, "valence_top_at": "zone-boundary point k = (0.5, 0.5, 0)", "distance_to_the_next_valence_band_eV": 0.41}, "ground_state": {"method": "r²SCAN", "program": "dft", "energy_above_hull_meV_per_atom": 0, "magnetic_order": "none"}, "notes_on_the_results": {"notes": ["The remaining notes are on the crystal's structure and ground state.", "Without spin–orbit coupling, a wide gap in r²SCAN of an oxide of Bi is typically within about 10% of the measured edge of absorption."]}, "run_times": {"this_property": ["r²SCAN single point with band energies, 2 runs (10 atoms, 48 k-points): 10 s (bands at 1 k-point) and 21 s (bands at 58 k-points) on 4 vCPUs (AMD EPYC).", "r²SCAN single point with band energies, 4 runs (10 atoms, 48 k-points): from 8 s to 11 s (both of those: bands at 320 k-points) on 16 vCPUs (AMD EPYC), summing to 41 s.", "BoltzTraP2, band interpolation and Boltzmann transport (10 atoms, 4 bands, 537 irreducible k-points): 5 s on 4 vCPUs (AMD EPYC).", "Together these used 13 vCPU-minutes."]}}